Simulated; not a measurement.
{"formula": "CaMnO2", "space_group": "P4/mmm", "property": "magnetic ground state among collinear orders", "method": {"name": "r²SCAN+U (U = 1.7 eV on Mn)", "program": "dft", "known_error": "On oxides and halides with a U in our tests, it told rightly whether a magnet has a net moment or is an antiferromagnet in 158 of 184, missed measured ordered moments by 0.3 μB on average, and gave an order to 10 of 11 that really have none. Its competing phases and elements may have used any of our builds. Put on one zero, their energies agreed within 0.13 meV per atom in nine of ten, but about one magnetic run in fifty ended in another state."}, "notes": ["The moments are spins alone, and a site's is that within a sphere whose radius is about 0.4 of its atom's shortest bond.", "In our tests on oxides of divalent Mn or Ni, the gap in r²SCAN with a U was mostly too narrow, by up to 1.8 eV."], "caution": "Some of these results are doubtful; see the notes after them.", "structure": {"cell": {"a": 3.274, "c": 4.606}, "sites": [["Ca", "1a", 0, 0, 0], ["Mn", "1d", 0.5, 0.5, 0.5], ["O", "1b", 0, 0, 0.5], ["O", "1c", 0.5, 0.5, 0]], "relaxed_in": "r²SCAN+U (U = 1.7 eV on Mn)", "starting_structure": "a calculated one from the Materials Project"}, "values": {"magnetic_order": "antiferromagnetic", "kind_of_order_is_decided_in_this_method": true, "net_moment_μB_per_formula_unit": 0.0, "site_moments_μB": {"Mn": [4.33, -4.33]}, "list_of_orders": [{"order": "the ground state's order (spins opposed in half of the Mn–Mn pairs at 3.28 Å, all at 4.61 Å and all at 4.64 Å)", "energy_meV_per_magnetic_atom": -33}, {"order": "spins opposed in half of the Mn–Mn pairs at 3.28 Å, none at 4.61 Å and all at 4.64 Å", "energy_meV_per_magnetic_atom": -25}, {"order": "spins opposed in all of the Mn–Mn pairs at 3.28 Å, all at 4.61 Å and none at 4.64 Å", "energy_meV_per_magnetic_atom": -22}, {"order": "spins opposed in none of the Mn–Mn pairs at 3.28 Å, all at 4.61 Å and none at 4.64 Å", "energy_meV_per_magnetic_atom": -12.2}, {"order": "parallel spins", "energy_meV_per_magnetic_atom": 0}]}, "ground_state": {"method": "r²SCAN+U", "program": "dft", "energy_above_hull_meV_per_atom": 42}, "notes_on_the_results": {"notes": ["By their coarse meshes of k-points, the list's energies can be several meV off.", "Another structure of this formula, one from the Materials Project in space group Pmmn, lies 23 meV per atom below the crystal.", "Spins are opposed in half of the Mn–Mn pairs at 3.27 Å and in all at 4.61 Å. The spins form alternating (101) layers, 2.7 Å apart. The pairs that O bridges at over 140° are Mn–O–Mn at 4.61 Å (180°) and 4.63 Å (180°), all opposed.", "This is the lowest state found from six collinear starts. The list's distances and energies, per Mn, are from rougher runs with fewer k-points, on the structure relaxed from parallel spins. With the two compared states relaxed and with the full k-points, this state lies 33 meV per Mn below parallel spins. The list leaves out further states, from −9.6 up."]}}